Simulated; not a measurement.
{"formula": "Li2WF6", "space_group": "P4_2/mnm", "property": "band gap", "method": {"name": "HSE06, without phonons or spin–orbit coupling", "program": "dft", "known_error": "In our one test on a magnet of a 4d or 5d metal HSE06's gap was about 2 eV wider than the measured one, and in 44 magnetic insulators of 3d metals it missed by 0.7 eV on average."}, "notes": ["The least direct gap is taken within one spin.", "HSE06's band edges were sought on its k-mesh, at points where the ground state's bands lie at or near their edges, and where its own levels pointed to a narrower gap. So a place that symmetry doesn't fix is usually taken from those bands, and is only rough.", "Spin–orbit coupling, which is left out, may change this gap.", "An atomic sphere holds only a third to three quarters of a 4d or 5d ion's spin.", "Coordinates of k are in the reciprocal axes of the conventional cell.", "The remaining notes are on the crystal's structure and ground state.", "The gap in r²SCAN+U may be too narrow, but a U on Mo or W can also open a gap in a crystal that is really a metal.", "The magnetic orders were compared without spin–orbit coupling, which is strong on W, and can change which is lowest.", "r²SCAN+U can choose the wrong magnetic order, or give one to a crystal that really has none."], "caution": "Some of these results are doubtful; see the notes after them.", "structure": {"cell": {"a": 4.64, "c": 9.304}, "sites": [["Li", "4e", 0, 0, 0.3354], ["W", "2a", 0, 0, 0], ["F", "4f", 0.299, 0.299, 0], ["F", "8j", 0.3072, 0.3072, 0.335]], "relaxed_in": "r²SCAN+U (U = 3 eV on W)", "starting_structure": "a calculated one from the Alexandria database"}, "values": {"band_gap_eV": 2.01, "gap_type": "indirect", "valence_top_at": "Γ", "conduction_bottom_at": "M", "least_direct_gap_eV": 2.16, "least_direct_gap_at": "near k = (0.2, 0.2, 0)", "band_gap_with_spin_orbit_eV": null, "sizes_of_the_largest_moments_within_atomic_spheres_μB": {"W": 0.93}}, "ground_state": {"method": "r²SCAN+U", "program": "dft", "energy_above_hull_meV_per_atom": 0, "band_gap_eV": 2.2, "band_gap_with_spin_orbit_eV": 2.19, "magnetic_order": "ferromagnetic", "kind_of_order_is_decided_in_this_method": false}, "notes_on_the_results": {"notes": ["Those differ slightly, which adds to the error of any difference between the runs, and can by itself fail a check.", "Both edges belong to the majority spin.", "HSE06 with spin–orbit coupling isn't set up here for magnets. The change that the coupling makes in r²SCAN+U would leave a gap of 2.00 eV, but what it does to this partly filled shell there needn't hold in HSE06.", "The remaining notes are on the crystal's structure and ground state.", "The lowest calculated mixture of competing phases rests on the fitted energy of W, with which that metal's compounds are usually off by 0.1 eV for each of its atoms, and seldom by over 0.3. Alloys and other metal-rich compounds of W are left out in r²SCAN+U, and one of them might lower the mixture.", "The magnetic order is undecided, since the lowest states are too close to rank with confidence.", "The gap depends on the order: in r²SCAN+U and on the same k-points, another state, with opposed spins and no net moment, has a gap that is 0.08 eV wider."]}, "run_times": {"this_property": ["HSE06 single point with band energies, 2 runs (18 atoms, 75 k-points, bands at 6 k-points, spin-polarised): 49 to 73 s each on 16 vCPUs (Intel Xeon).", "PBEsol+U single point (18 atoms, 16 k-points, spin-polarised): 8 s on 4 vCPUs (Intel Xeon).", "PBEsol+U search for the lowest filling of the orbitals (18 atoms, 16 k-points, spin-polarised, light settings): 87 s on 4 vCPUs (Intel Xeon).", "PBEsol+U single point (18 atoms, 16 k-points, spin-polarised): 7 s on 4 vCPUs (Intel Xeon).", "Together these used 39 vCPU-minutes."]}}